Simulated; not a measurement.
{"material": "amorphous Ca₀.₈Si₀.₂O₁.₂ on GaN", "family": "amorphous insulators on GaN and silicon carbide", "design": {"channel": "GaN", "host": "Ca", "guest": "Si", "share": 0.2, "nitrogen": 0}, "what": "one cell of amorphous Ca₀.₈Si₀.₂O₁.₂", "formula": "Ca40O60Si10", "method": "Quenched from the melt with the learned potential PET-MAD, which also gave the vibrations, and relaxed with its cell in r²SCAN (our DFT code). The gap with vibrations is from one snapshot, so its difference from the gap at rest is noisy. A gap is at Γ. It passes over one filled level for every 20 anions, and up to as many empty ones that are spread over fewer than ten atoms. Our DFT code is version 0.2.0, and VASP is version 6.6.1, in our patched build r10. PET-MAD gives forces in two ways, as the gradient of its energy and by a quicker direct prediction, which needn't agree with it. This cell was quenched with the gradient, and the glasses in the method's own check against measurements with the direct forces. The optical permittivity is from r²SCAN in VASP.", "check_against_measurements": {"summary": "Barriers for holes were compared with 18 photoemission values from three groups, mostly of simple oxides on GaN. A change of insulator within one group's values was 0.63 eV off, against 1.03 eV for predicting no change, but among the metal oxides alone it was hardly better than predicting no change. Barriers for electrons failed the same check (1.6 eV off, no better than no change), and oxynitrides, the interface's own dipole and the other properties are unchecked.", "properties": {"barrier for holes": {"bar": "missed, with an error in a change of 0.63 eV, where 0.5 was allowed and predicting no change gives 1.03", "least_change_taken_as_resolved": "0.65 eV"}}, "failed": {"barrier for electrons": "an error in a change of 1.63 eV, against a bar of 0.50 and 1.60 for predicting no change"}}, "known_limit": "Against 12 measured cases on GaN and SiC, ten of this method's conduction edges were within about 0.8 eV, as often high as low. MgO's was about 3 eV too low, and that of an oxide of Al and Ti 1.5 eV too high. So a change in the barrier for electrons between insulators was no better than predicting none.", "caveats": ["By our own rule, a cell is partly crystallised if its cations' strongest Bragg peak is over half a perfect crystal's. Glassy ones have 0.15 to 0.4 of it, and some lie between.", "The hybrid's gaps of these glasses can miss those of real films by about 2 eV either way. Silica's is 9.9 eV against a measured 8.9 (Afanas'ev and Stesmans, 2000), and MgO's barriers on GaN are 2.3 eV for holes and 0.1 for electrons, against a measured 1.2 and 2.8 (Supardan and colleagues, 2019)."], "quench_ps": 14.1, "partly_crystallised": false, "density_g_cm3": 2.884, "optical_permittivity_zz": 2.984, "gap_ev": {"r2scan": 3.605, "hse06": 4.599, "dielectric_dependent_pbe0": 6.074, "dielectric_dependent_pbe0_with_vibrations": 5.595}, "cations": {"Ca": {"anions_around": 5.575, "median_bond_angstrom": 2.374}, "Si": {"anions_around": 4.0, "median_bond_angstrom": 1.633}}, "largest_force_left_ev_angstrom": 0.023, "structure_from_learned_potential": {"lattice_angstrom": [[11.841, 0.0, 0.0], [0.0, 11.841, 0.0], [0.0, 0.0, 11.841]], "sites_fractional": [["Ca", 0.8329, 0.532, 0.3914], ["O", 0.7508, 0.2328, 0.3594], ["O", 0.0158, 0.5589, 0.8491], ["Ca", 0.4325, 0.9048, 0.2407], ["O", 0.7977, 0.4343, 0.5573], ["Ca", 0.4651, 0.7718, 0.7432], ["O", 0.1737, 0.0875, 0.5995], ["O", 0.1648, 0.9405, 0.4276], ["Ca", 0.9235, 0.5829, 0.6855], ["O", 0.0322, 0.9937, 0.1026], ["Si", 0.9242, 0.9188, 0.1365], ["O", 0.534, 0.8323, 0.0999], ["Si", 0.4057, 0.1527, 0.4405], ["Ca", 0.54, 0.2274, 0.0062], ["O", 0.7729, 0.0136, 0.7417], ["Ca", 0.0241, 0.378, 0.2339], ["Si", 0.6597, 0.9689, 0.8174], ["Ca", 0.6923, 0.92, 0.0569], ["Si", 0.7902, 0.2863, 0.2361], ["O", 0.7273, 0.6077, 0.0725], ["Ca", 0.0252, 0.193, 0.0456], ["O", 0.3836, 0.3525, 0.0185], ["O", 0.1208, 0.1256, 0.8951], ["Ca", 0.6464, 0.3192, 0.5077], ["O", 0.1236, 0.3873, 0.9302], ["Ca", 0.3979, 0.4691, 0.3649], ["O", 0.9982, 0.4397, 0.4032], ["Ca", 0.4071, 0.7213, 0.9969], ["O", 0.3279, 0.3481, 0.7454], ["Ca", 0.3138, 0.0108, 0.725], ["O", 0.8036, 0.7098, 0.2894], ["O", 0.4345, 0.6095, 0.2137], ["Ca", 0.4555, 0.4678, 0.876], ["Ca", 0.6983, 0.6645, 0.8981], ["Ca", 0.6617, 0.5547, 0.6238], ["O", 0.1618, 0.2767, 0.1457], ["Ca", 0.1685, 0.4621, 0.7608], ["Ca", 0.3039, 0.1633, 0.1848], ["O", 0.8813, 0.8823, 0.4317], ["O", 0.1487, 0.6851, 0.5953], ["O", 0.2685, 0.1487, 0.4062], ["Si", 0.5406, 0.691, 0.46], ["Ca", 0.1996, 0.7409, 0.7734], ["O", 0.4176, 0.634, 0.4841], ["O", 0.0707, 0.321, 0.6644], ["Ca", 0.4957, 0.2429, 0.7308], ["Ca", 0.2822, 0.776, 0.4829], ["O", 0.4179, 0.1442, 0.5763], ["O", 0.0469, 0.1358, 0.4161], ["O", 0.8968, 0.3719, 0.9291], ["Ca", 0.9513, 0.3067, 0.5209], ["Ca", 0.4351, 0.9904, 0.9842], ["O", 0.6857, 0.2635, 0.1475], ["Ca", 0.7408, 0.4228, 0.0398], ["O", 0.7031, 0.0279, 0.5272], ["O", 0.9847, 0.6887, 0.414], ["Ca", 0.7526, 0.8452, 0.5738], ["O", 0.8183, 0.9816, 0.1942], ["O", 0.8123, 0.422, 0.2358], ["O", 0.3616, 0.8685, 0.6157], ["O", 0.4003, 0.1278, 0.8591], ["Ca", 0.0399, 0.1376, 0.7269], ["Ca", 0.5902, 0.15, 0.2742], ["O", 0.466, 0.2643, 0.385], ["Si", 0.9069, 0.7775, 0.3477], ["O", 0.6286, 0.0474, 0.9244], ["Si", 0.1573, 0.0732, 0.4634], ["O", 0.7681, 0.5489, 0.7732], ["Ca", 0.2657, 0.2516, 0.9024], ["Ca", 0.8972, 0.6565, 0.1201], ["O", 0.5459, 0.4134, 0.6364], ["Si", 0.3009, 0.6459, 0.2153], ["Si", 0.0049, 0.4576, 0.9449], ["O", 0.2551, 0.6544, 0.0864], ["O", 0.9077, 0.2255, 0.2019], ["Ca", 0.1336, 0.5546, 0.4436], ["O", 0.0045, 0.5049, 0.0755], ["Ca", 0.6164, 0.6772, 0.2159], ["Ca", 0.1579, 0.9012, 0.2371], ["O", 0.8868, 0.1355, 0.598], ["Ca", 0.3817, 0.5092, 0.6311], ["O", 0.2809, 0.9809, 0.1232], ["Ca", 0.2403, 0.2793, 0.5879], ["O", 0.618, 0.357, 0.8954], ["O", 0.3114, 0.5931, 0.7869], ["O", 0.5343, 0.8025, 0.3804], ["O", 0.3308, 0.861, 0.8753], ["Ca", 0.872, 0.0713, 0.3737], ["O", 0.2826, 0.765, 0.2844], ["O", 0.4621, 0.0432, 0.3798], ["Ca", 0.1647, 0.9566, 0.9546], ["O", 0.7106, 0.8528, 0.8701], ["O", 0.8837, 0.8379, 0.0325], ["O", 0.6832, 0.2083, 0.6643], ["O", 0.6238, 0.5901, 0.4141], ["Ca", 0.5159, 0.9485, 0.5384], ["O", 0.5606, 0.9458, 0.7284], ["O", 0.5229, 0.6454, 0.8722], ["Ca", 0.0337, 0.8324, 0.5716], ["O", 0.2738, 0.4368, 0.5009], ["O", 0.0809, 0.8973, 0.7798], ["Ca", 0.2313, 0.4481, 0.0825], ["O", 0.5928, 0.736, 0.5832], ["O", 0.9781, 0.8261, 0.233], ["O", 0.885, 0.766, 0.6692], ["Ca", 0.7613, 0.3616, 0.7762], ["O", 0.4836, 0.099, 0.1379], ["Si", 0.7594, 0.1008, 0.6294], ["Ca", 0.9057, 0.8613, 0.8298], ["O", 0.2354, 0.5381, 0.2746]]}, "structure_after_r2scan": {"lattice_angstrom": [[12.014, 0.357, -0.078], [0.357, 11.778, -0.293], [-0.078, -0.293, 11.591]], "sites_fractional": [["Ca", 0.8472, 0.5383, 0.4014], ["O", 0.7523, 0.2166, 0.3715], ["O", 0.9815, 0.5568, 0.9068], ["Ca", 0.4386, 0.8999, 0.2186], ["O", 0.7999, 0.4368, 0.58], ["Ca", 0.488, 0.8072, 0.7353], ["O", 0.1724, 0.1135, 0.5916], ["O", 0.1902, 0.9775, 0.3913], ["Ca", 0.9123, 0.5444, 0.7097], ["O", 0.0246, 0.9789, 0.0771], ["Si", 0.9201, 0.9074, 0.1116], ["O", 0.5381, 0.8048, 0.0724], ["Si", 0.4026, 0.1747, 0.4463], ["Ca", 0.5441, 0.209, 0.0207], ["O", 0.7714, 0.0031, 0.7315], ["Ca", 0.0176, 0.3268, 0.2685], ["Si", 0.6557, 0.9814, 0.8064], ["Ca", 0.677, 0.9316, 0.0616], ["Si", 0.7798, 0.2726, 0.2486], ["O", 0.7255, 0.5938, 0.078], ["Ca", 0.0115, 0.1845, 0.0341], ["O", 0.3684, 0.313, 0.0697], ["O", 0.1223, 0.119, 0.8762], ["Ca", 0.6571, 0.3291, 0.5142], ["O", 0.1157, 0.3798, 0.9495], ["Ca", 0.4128, 0.4696, 0.3942], ["O", 0.0048, 0.434, 0.4227], ["Ca", 0.3651, 0.7171, 0.9473], ["O", 0.3277, 0.3775, 0.7904], ["Ca", 0.334, 0.0424, 0.7142], ["O", 0.804, 0.7285, 0.2884], ["O", 0.4638, 0.587, 0.2436], ["Ca", 0.4324, 0.4514, 0.9517], ["Ca", 0.6526, 0.673, 0.9236], ["Ca", 0.6581, 0.5775, 0.6452], ["O", 0.1491, 0.247, 0.1493], ["Ca", 0.1594, 0.4991, 0.8135], ["Ca", 0.3105, 0.1654, 0.1865], ["O", 0.9171, 0.885, 0.4087], ["O", 0.1796, 0.7168, 0.5421], ["O", 0.2681, 0.1899, 0.4084], ["Si", 0.5488, 0.7034, 0.4677], ["Ca", 0.223, 0.7918, 0.7117], ["O", 0.4425, 0.6393, 0.5089], ["O", 0.0635, 0.4044, 0.6748], ["Ca", 0.4991, 0.2572, 0.7426], ["Ca", 0.306, 0.7938, 0.4476], ["O", 0.4107, 0.1667, 0.585], ["O", 0.0498, 0.1677, 0.4069], ["O", 0.8932, 0.3495, 0.9457], ["Ca", 0.9555, 0.3141, 0.5461], ["Ca", 0.4347, 0.9869, 0.9722], ["O", 0.6724, 0.255, 0.1635], ["Ca", 0.7366, 0.4096, 0.0589], ["O", 0.7071, 0.0125, 0.5111], ["O", 0.9968, 0.6756, 0.3816], ["Ca", 0.7596, 0.8153, 0.4974], ["O", 0.8228, 0.9733, 0.1864], ["O", 0.7982, 0.407, 0.2633], ["O", 0.3658, 0.8841, 0.605], ["O", 0.4078, 0.1412, 0.87], ["Ca", 0.033, 0.0766, 0.7137], ["Ca", 0.5971, 0.1337, 0.2926], ["O", 0.4769, 0.2723, 0.3959], ["Si", 0.9256, 0.7738, 0.3192], ["O", 0.6466, 0.0598, 0.9233], ["Si", 0.1657, 0.1048, 0.4494], ["O", 0.7531, 0.556, 0.8036], ["Ca", 0.257, 0.2467, 0.9181], ["Ca", 0.8972, 0.6453, 0.0845], ["O", 0.5598, 0.4202, 0.6541], ["Si", 0.336, 0.6212, 0.2072], ["Si", 0.9915, 0.4378, 0.9754], ["O", 0.3155, 0.5832, 0.07], ["O", 0.893, 0.206, 0.1993], ["Ca", 0.1444, 0.5498, 0.4487], ["O", 0.994, 0.4727, 0.1148], ["Ca", 0.6252, 0.6725, 0.2212], ["Ca", 0.1628, 0.9023, 0.2136], ["O", 0.8866, 0.1212, 0.5889], ["Ca", 0.3913, 0.5323, 0.6797], ["O", 0.2858, 0.9815, 0.1036], ["Ca", 0.2305, 0.3144, 0.6171], ["O", 0.5979, 0.3546, 0.9203], ["O", 0.2633, 0.6417, 0.8052], ["O", 0.5221, 0.8047, 0.3774], ["O", 0.3278, 0.8856, 0.8523], ["Ca", 0.8898, 0.0713, 0.366], ["O", 0.3003, 0.7576, 0.2356], ["O", 0.4481, 0.0562, 0.3783], ["Ca", 0.1621, 0.9534, 0.9381], ["O", 0.6749, 0.8494, 0.8439], ["O", 0.8673, 0.8319, 0.0052], ["O", 0.6845, 0.2019, 0.6583], ["O", 0.6528, 0.6161, 0.4276], ["Ca", 0.5208, 0.9607, 0.5309], ["O", 0.5461, 0.9921, 0.7255], ["O", 0.4974, 0.6397, 0.8254], ["Ca", 0.0184, 0.8024, 0.5539], ["O", 0.2926, 0.451, 0.5295], ["O", 0.0493, 0.8901, 0.7477], ["Ca", 0.2068, 0.4265, 0.1224], ["O", 0.6007, 0.7718, 0.5829], ["O", 0.9858, 0.8075, 0.1965], ["O", 0.8708, 0.7237, 0.6298], ["Ca", 0.7274, 0.3711, 0.7842], ["O", 0.5216, 0.0532, 0.1388], ["Si", 0.7607, 0.089, 0.6175], ["Ca", 0.8749, 0.8297, 0.7997], ["O", 0.2591, 0.5407, 0.2829]]}, "run_times": ["r²SCAN and HSE06 on the channel's crystal in our DFT code (4 atoms): 11 s on 16 vCPUs (Intel Xeon).", "melt and quench of the insulator on the channel with PET-MAD, 10 runs (298 atoms): 1,369 to 2,965 s each on 16 vCPUs (AMD EPYC).", "r²SCAN relaxation of the stack in our DFT code, 10 runs (388 atoms): 345 to 1,219 s each on 16 vCPUs (Intel Xeon).", "melt, quench and vibrations of the glass with PET-MAD, on its energy's gradient, 6 runs (110 atoms): 2,086 to 2,393 s each on 4 vCPUs (Intel Xeon).", "r²SCAN relaxation of the glass in our DFT code, 6 runs (110 atoms): 94 to 356 s each on 16 vCPUs (AMD EPYC, Intel Xeon).", "levels of the glass in our DFT code, once with HSE06 and twice with dielectric-dependent PBE0, 6 runs (110 atoms): 266 to 454 s each on 16 vCPUs (AMD EPYC, Intel Xeon)."]}